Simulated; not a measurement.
{"formula": "B4C", "space_group": "Cm", "property": "a dopant's or impurity's charge states, levels and formation energy", "of": {"defect": "interstitial P"}, "series": ["Guests between the atoms in B4C (Cm)", "P between the atoms in different crystals"], "results": {"r²SCAN": {"method": {"name": "r²SCAN supercell at one k-point, searched from several starting structures in PBEsol, with more supplied afterwards, corrected for its size, and set against HSE06's band edges, with the energies of the states that are stable or nearly so from a larger supercell of 315 atoms", "program": "VASP 6.6.1 for the supercells and the alignment of the band edges, and our DFT code for the host's permittivities, gap in HSE06 and competing phases, with our own scripts for the search, the relaxations and the size correction", "known_error": "As it's run here, against 10 measured levels of interstitials (all in Si or Ge), this method was 0.08 eV off on average, or 7% of the gap (18% at worst), where guessing mid-gap is 27% off. Any that it didn't find in the gap (2) count as at its edge. That passed our mark. The tests of the method as it's run here weren't blind: the calculation, and our rules for which values count, were refined after results on those cases had been seen, though nothing was fitted to them. Formation energies were checked only for 8 interstitial 3d metals in Si, and were 0.43 eV (16%) from measured ones on average, and mostly too low.", "formation_energies": "They are VASP's, all lowered by 0.02 eV, which is our DFT code's difference from it on single points at a charge of 0, each with its own elements. That is because VASP's PAW files here are lighter. At a charge of −3 the shifted energy still lies about 0.16 eV above our DFT code's."}, "values": {"host_band_gap_in_HSE06_eV": 3.8, "stable_charges": [3, 2, 1, 0, -1, -3], "transition_levels": [{"charges": "+3/+2", "above_valence_band_eV": 0.07, "below_conduction_band_eV": 3.73}, {"charges": "+2/+1", "above_valence_band_eV": 0.21, "below_conduction_band_eV": 3.58}, {"charges": "+1/0", "above_valence_band_eV": 1.23, "below_conduction_band_eV": 2.57}, {"charges": "0/-1", "above_valence_band_eV": 2.65, "below_conduction_band_eV": 1.15}, {"charges": "-1/-3", "above_valence_band_eV": 3.69, "below_conduction_band_eV": 0.11}], "formation_energy_with_fermi_level_at_valence_band_top_eV": {"+5": 6.23, "+4": 6.08, "+3": 5.72, "+2": 5.78, "+1": 5.99, "0": 7.22, "-1": 9.87, "-2": 13.82, "-3": 17.24}, "formation_energy_with_fermi_level_in_mid_gap_eV": 7.22, "growth_for_these_energies": {"favours_the_defect": "most", "chemical_potentials_from_elements_at_0_K_eV": {"P": -1.33}, "in_equilibrium_with": ["elemental C", "solid B₆P from the Materials Project"]}, "unpaired_electrons": {"+3": 0, "+2": 1, "+1": 0, "0": 1, "-1": 0, "-3": 0}, "capture_of_a_carrier": {"charge_before": 1, "captures": "electron", "zero_phonon_line_eV": 2.57, "relaxation_energy_eV": 1.55, "mean_phonon_energy_meV": null, "huang_rhys_factor": null, "classical_barrier_to_nonradiative_capture_eV": null, "emission_peak_if_radiative_eV": 1.03, "emission_width_at_300_K_eV": null}}, "bader_charges": {"method": "Bader's partition of r²SCAN's density in our DFT code, on VASP's structures and spins, in units of e. They are usually much smaller than formal charges.", "by_the_cell's_charge": {"+3": {"guest": 1.71, "nearest_neighbours": [{"element": "B", "count": 1, "mean_charge": 1.02, "in_the_perfect_crystal": 2.09}, {"element": "C", "count": 2, "mean_charge": -2.43, "in_the_perfect_crystal": -2.64}]}, "+2": {"guest": -0.96, "nearest_neighbours": [{"element": "B", "count": 6, "mean_charge": 0.5, "in_the_perfect_crystal": 0.59}]}, "+1": {"guest": -0.99, "nearest_neighbours": [{"element": "B", "count": 6, "mean_charge": 0.54, "in_the_perfect_crystal": 0.59}]}, "0": {"guest": -1.22, "nearest_neighbours": [{"element": "B", "count": 6, "mean_charge": 0.49, "in_the_perfect_crystal": 0.59}]}, "−1": {"guest": 0.03, "nearest_neighbours": [{"element": "B", "count": 4, "mean_charge": 0.26, "in_the_perfect_crystal": 0.62}, {"element": "C", "count": 1, "mean_charge": -2.45, "in_the_perfect_crystal": -2.07}]}, "−3": {"guest": -0.75, "nearest_neighbours": [{"element": "B", "count": 6, "mean_charge": 0.53, "in_the_perfect_crystal": 0.64}]}}}, "second_code": {"method": "Our DFT code repeated the stable states in r²SCAN as single points on VASP's structures and spins, with its own PAW files and its own energies of the elements. It then searched each for a lower electronic state, with the spin free and the atoms held. The structures, the band edges, any change in a larger supercell and any hydrogen-like estimate are taken from the first calculation, so those aren't checked.", "levels_above_valence_band": {"(+3/+2)": {"VASP_eV": 0.07, "dft_eV": 0.07, "difference_as_percent_of_the_gap": 0.0}, "(+2/+1)": {"VASP_eV": 0.21, "dft_eV": 0.21, "difference_as_percent_of_the_gap": -0.1}, "(+1/0)": {"VASP_eV": 1.23, "dft_eV": 1.24, "difference_as_percent_of_the_gap": 0.3}, "(0/−1)": {"VASP_eV": 2.65, "dft_eV": 2.62, "difference_as_percent_of_the_gap": -1.0}, "(−1/−3)": {"VASP_eV": 3.69, "dft_eV": 3.63, "difference_as_percent_of_the_gap": -1.6}}, "formation_energy_from_the_elements_in_mid_gap": {"VASP_eV": 5.91, "dft_eV": 5.89, "difference_as_percent": -0.3}, "search_by_charge": {"+3": "It found no state more than 0.05 eV lower.", "+2": "It found no state more than 0.05 eV lower.", "+1": "It found no state more than 0.05 eV lower.", "0": "It found no state more than 0.05 eV lower.", "−1": "It found no state more than 0.05 eV lower.", "−3": "It found no state more than 0.05 eV lower."}}, "g0w0": {"method": "Our DFT code ran G₀W₀ from r²SCAN, without spin–orbit coupling, on the host's own cell, with a k-mesh of 4×4×4, and on the defect's closed shells, with the supercell's 120 sites and one k-point. A closed shell's quasiparticle gives the level with the atoms held, and our own code corrects that for the cell's size, taking its charge as a point. VASP's energy of the relaxation that follows is added where an electron leaves, and subtracted where one arrives. A level that takes several electrons at once is the mean of its steps. These levels weren't converged in the cell's size or checked against measurements, and a d or f level can depend strongly on the functional from which G₀W₀ starts.", "host's_gap_eV": 4.06, "levels": {"(+3/+2)": {"r²SCAN's_level_as_percent_of_HSE06's_gap": 2, "G₀W₀'s_level_above_its_valence_band_eV": 0.05, "as_percent_of_its_gap": 1, "steps": [{"from_charge": 3, "to_charge": 2, "G₀W₀'s_level_with_the_atoms_held_eV": 1.18, "r²SCAN's_relaxation_energy_eV": 0.98, "change_in_a_larger_supercell_eV": -0.14}]}, "(+2/+1)": {"r²SCAN's_level_as_percent_of_HSE06's_gap": 6, "G₀W₀'s_level_above_its_valence_band_eV": 0.02, "as_percent_of_its_gap": 1, "steps": [{"from_charge": 1, "to_charge": 2, "G₀W₀'s_level_with_the_atoms_held_eV": -0.18, "r²SCAN's_relaxation_energy_eV": 0.21, "change_in_a_larger_supercell_eV": -0.01}]}, "(+1/0)": {"r²SCAN's_level_as_percent_of_HSE06's_gap": 32, "G₀W₀'s_level_above_its_valence_band_eV": 1.26, "as_percent_of_its_gap": 31, "steps": [{"from_charge": 1, "to_charge": 0, "G₀W₀'s_level_with_the_atoms_held_eV": 3.0, "r²SCAN's_relaxation_energy_eV": 1.55, "change_in_a_larger_supercell_eV": -0.19}]}, "(0/−1)": {"r²SCAN's_level_as_percent_of_HSE06's_gap": 70, "G₀W₀'s_level_above_its_valence_band_eV": 2.65, "as_percent_of_its_gap": 65, "steps": [{"from_charge": -1, "to_charge": 0, "G₀W₀'s_level_with_the_atoms_held_eV": 1.75, "r²SCAN's_relaxation_energy_eV": 0.7, "change_in_a_larger_supercell_eV": 0.2}]}, "(−1/−3)": {"r²SCAN's_level_as_percent_of_HSE06's_gap": 97, "G₀W₀'s_level_above_its_valence_band_eV": 3.78, "as_percent_of_its_gap": 93, "steps": [{"from_charge": -1, "to_charge": -2, "G₀W₀'s_level_with_the_atoms_held_eV": 4.29, "r²SCAN's_relaxation_energy_eV": 0.18, "change_in_a_larger_supercell_eV": -0.02}, {"from_charge": -3, "to_charge": -2, "G₀W₀'s_level_with_the_atoms_held_eV": 3.07, "r²SCAN's_relaxation_energy_eV": 0.39, "change_in_a_larger_supercell_eV": 0.03}]}}}}, "HSE06": {"method": {"name": "HSE06 supercell at one k-point, with the atoms relaxed from where r²SCAN left them after a search in PBEsol, and from the structures that were supplied afterwards, and corrected for its size, with r²SCAN's changes of energy in a larger supercell of 315 atoms", "program": "Our DFT code, after the semilocal runs in VASP 6.6.1, with our own scripts for the search, the relaxations and the size correction", "known_error": "As it's run here, against 9 measured levels of interstitials (all in Si or Ge), this method was 0.13 eV off on average, or 12% of the gap (28% at worst), where guessing mid-gap is 26% off. Any that it didn't find in the gap (2) count as at its edge. That missed our pass mark, since it lacked over a fifth of the levels. It gave no value for 1 more. The tests of the method as it's run here weren't blind: the calculation, and our rules for which values count, were refined after results on those cases had been seen, though nothing was fitted to them."}, "values": {"host_band_gap_eV": 3.81, "stable_charges": [3, 1, 0, -1, -3], "transition_levels": [{"charges": "+3/+1", "above_valence_band_eV": 0.14, "below_conduction_band_eV": 3.66}, {"charges": "+1/0", "above_valence_band_eV": 1.13, "below_conduction_band_eV": 2.67}, {"charges": "0/-1", "below_conduction_band_eV": 1.28}, {"charges": "-1/-3", "above_valence_band_eV": 3.61, "below_conduction_band_eV": 0.2}]}}, "DD-RSH-CAM": {"method": {"name": "DD-RSH-CAM supercell at one k-point, with the atoms relaxed from where r²SCAN left them after a search in PBEsol, and from the structures that were supplied afterwards, and corrected for its size, with r²SCAN's changes of energy in a larger supercell of 315 atoms", "program": "Our DFT code, after the semilocal runs in VASP 6.6.1, with our own scripts for the search, the relaxations and the size correction", "known_error": "As it's run here, against 9 measured levels of interstitials (all in Si or Ge), this method was 0.23 eV off on average, or 20% of the gap (54% at worst), and mostly too high, where guessing mid-gap is 26% off. Any that it didn't find in the gap (2) count as at its edge. That missed our pass mark, since it lacked over a fifth of the levels. It gave no value for 1 more. The tests of the method as it's run here weren't blind: the calculation, and our rules for which values count, were refined after results on those cases had been seen, though nothing was fitted to them."}, "values": {"host_band_gap_eV": 4.02, "stable_charges": [3, 1, 0, -1, -3], "transition_levels": [{"charges": "+3/+1", "above_valence_band_eV": 0.25, "below_conduction_band_eV": 3.77}, {"charges": "+1/0", "above_valence_band_eV": 1.22, "below_conduction_band_eV": 2.8}, {"charges": "0/-1", "below_conduction_band_eV": 1.38}, {"charges": "-1/-3", "above_valence_band_eV": 3.7, "below_conduction_band_eV": 0.32}]}}}, "formation_energy_from_the_elements_in_mid_gap": {"about": "The guest comes from its element at 0 K, and any atom that it replaces returns to its own, so no compound limits their chemical potentials. The Fermi level is in the middle of HSE06's gap, and each method has its own lowest charge there. The elements have r²SCAN's structures and magnetic orders in each method, but for weak moments and moves worth under 0.05 eV, and any change that r²SCAN found in a larger supercell is added in each. Unless it's noted otherwise, the r²SCAN and rev-vdW-DF2 values are VASP's, shifted by our DFT code's difference from it on single points in r²SCAN. The HSE06 value comes from the same code and supercells as its levels, with no dispersion forces. The rev-vdW-DF2 value comes from single points in VASP on r²SCAN's structures and spins, at each charge within 0.5 eV of the lowest in r²SCAN. HSE06's and rev-vdW-DF2's formation energies haven't been checked against measurements.", "r²SCAN": {"program": "VASP, shifted towards our DFT code", "charge": 0, "energy_eV": 5.89}, "HSE06": {"program": "our DFT code", "charge": 0, "energy_eV": 5.78, "by_charge_with_fermi_level_at_valence_band_top_eV": {"+3": 4.36, "+1": 4.65, "0": 5.78, "−1": 8.31, "−3": 15.52}}, "rev-vdW-DF2": {"program": "VASP, shifted towards our DFT code", "charge": 0, "energy_eV": 5.88}, "agreement": {"on_the_sign": "they agree", "spread_eV": 0.11, "spread_as_percent_of_the_mean_size": 2}}, "explaining_quantities": {"about": "These are for the first supercell, and the charges that came out stable, except those whose energy is only an estimate. Each functional relaxes from the last one's structure, and stops once it's predicted to gain under 8 meV more (16 in r²SCAN, after its first step), so distances may be a few hundredths of an Å off its own minimum, or still the last one's. One k-point can split bonds that should be equal, by as much as 6% for a soft centre in a narrow gap, and so a splitting of that size doesn't show a real distortion. A guest's move off its site may be false too. Orbitals are Kohn–Sham ones at the supercell's one k-point, which misses the band edges, and count from that functional's own valence-band top with no correction for the cell's charge, so they aren't transition levels. The nearest atoms needn't all be bonded.", "host_band_edges_on_r²SCAN's_structure_with_the_mean_potentials_aligned": {"r²SCAN": {"valence_band_top_eV": 0.0, "conduction_band_bottom_eV": 3.24}, "HSE06": {"valence_band_top_eV": -0.43, "conduction_band_bottom_eV": 3.37}}, "host_static_permittivity_in_r²SCAN_principal_values": [7.3, 8.0, 8.2], "r²SCAN": {"moments_and_shares": "within VASP's atomic spheres", "by_charge": {"+3": {"nearest_atoms_Å": {"C": [1.64, 1.69], "B": [1.88, 2.14]}, "largest_move_of_a_host_atom_Å": 2.48, "the_cell's_moment_μB": 0, "highest_filled_orbital": {"eV": -0.38, "percent_on_the_guest": 0}, "lowest_empty_orbital": {"eV": 1.82, "percent_on_the_guest": 34}}, "+2": {"nearest_atoms_Å": {"B": [1.83, 1.97, 1.98, 1.99, 2.01, 2.02]}, "largest_move_of_a_host_atom_Å": 2.74, "the_cell's_moment_μB": 1, "moment_on_the_guest_μB": 0.03, "highest_filled_orbital": {"eV": 0.08, "percent_on_the_guest": 3}, "lowest_empty_orbital": {"eV": 0.56, "percent_on_the_guest": 3}}, "+1": {"nearest_atoms_Å": {"B": [1.83, 1.97, 1.97, 1.99, 2.05, 2.06]}, "largest_move_of_a_host_atom_Å": 2.71, "the_cell's_moment_μB": 0, "highest_filled_orbital": {"eV": 0.31, "percent_on_the_guest": 3}, "lowest_empty_orbital": {"eV": 2.65, "percent_on_the_guest": 3}}, "0": {"no_atom_moved_in_this_functional": true, "nearest_atoms_Å": {"B": [1.82, 1.84, 1.91, 1.91, 1.95, 2.01]}, "largest_move_of_a_host_atom_Å": 2.25, "the_cell's_moment_μB": 1, "moment_on_the_guest_μB": 0.0, "highest_filled_orbital": {"eV": 1.05, "percent_on_the_guest": 1}, "lowest_empty_orbital": {"eV": 2.29, "percent_on_the_guest": 1}}, "-1": {"nearest_atoms_Å": {"C": [1.76], "B": [1.82, 1.93, 1.95, 2.01, 2.15, 2.16]}, "largest_move_of_a_host_atom_Å": 1.84, "the_cell's_moment_μB": 0, "highest_filled_orbital": {"eV": 1.23, "percent_on_the_guest": 0}, "lowest_empty_orbital": {"eV": 3.05, "percent_on_the_guest": 4}}, "-3": {"nearest_atoms_Å": {"B": [1.8, 1.91, 1.93, 1.95, 2.06, 2.17]}, "largest_move_of_a_host_atom_Å": 1.51, "the_cell's_moment_μB": 0, "highest_filled_orbital": {"eV": 1.6, "percent_on_the_guest": 6}, "lowest_empty_orbital": {"eV": 3.33, "percent_on_the_guest": 3}}}}, "HSE06": {"moments_and_shares": "Hirshfeld's and Voronoi's, in our DFT code", "by_charge": {"+3": {"nearest_atoms_Å": {"C": [1.65, 1.69], "B": [1.92, 2.16]}, "largest_move_of_a_host_atom_Å": 2.5, "the_cell's_moment_μB": 0, "highest_filled_orbital": {"eV": -0.49, "percent_on_the_guest": 0}, "lowest_empty_orbital": {"eV": 2.39, "percent_on_the_guest": 31}}, "+1": {"nearest_atoms_Å": {"B": [1.84, 1.97, 1.97, 1.98, 2.05, 2.05]}, "largest_move_of_a_host_atom_Å": 2.71, "the_cell's_moment_μB": 0, "highest_filled_orbital": {"eV": 0.25, "percent_on_the_guest": 3}, "lowest_empty_orbital": {"eV": 3.32, "percent_on_the_guest": 4}}, "0": {"nearest_atoms_Å": {"B": [1.84, 1.84, 1.91, 1.91, 1.96, 2.01]}, "largest_move_of_a_host_atom_Å": 2.25, "the_cell's_moment_μB": 1, "moment_on_the_guest_μB": 0.04, "highest_filled_orbital": {"eV": 1.12, "percent_on_the_guest": 3}, "lowest_empty_orbital": {"eV": 2.87, "percent_on_the_guest": 4}}, "-1": {"nearest_atoms_Å": {"C": [1.76], "B": [1.83, 1.93, 1.95, 2.01, 2.14, 2.16]}, "largest_move_of_a_host_atom_Å": 1.85, "the_cell's_moment_μB": 0, "highest_filled_orbital": {"eV": 1.29, "percent_on_the_guest": 4}, "lowest_empty_orbital": {"eV": 3.66, "percent_on_the_guest": 5}}, "-3": {"nearest_atoms_Å": {"B": [1.81, 1.91, 1.94, 1.95, 2.08, 2.19]}, "largest_move_of_a_host_atom_Å": 1.51, "the_cell's_moment_μB": 0, "highest_filled_orbital": {"eV": 1.66, "percent_on_the_guest": 10}, "lowest_empty_orbital": {"eV": 3.9, "percent_on_the_guest": 4}}}}, "DD-RSH-CAM": {"moments_and_shares": "Hirshfeld's and Voronoi's, in our DFT code", "by_charge": {"+3": {"nearest_atoms_Å": {"C": [1.65, 1.69], "B": [1.91, 2.16]}, "largest_move_of_a_host_atom_Å": 2.5, "the_cell's_moment_μB": 0, "highest_filled_orbital": {"eV": -0.5, "percent_on_the_guest": 0}, "lowest_empty_orbital": {"eV": 2.62, "percent_on_the_guest": 31}}, "+1": {"nearest_atoms_Å": {"B": [1.84, 1.97, 1.97, 1.98, 2.05, 2.06]}, "largest_move_of_a_host_atom_Å": 2.71, "the_cell's_moment_μB": 0, "highest_filled_orbital": {"eV": 0.24, "percent_on_the_guest": 3}, "lowest_empty_orbital": {"eV": 3.54, "percent_on_the_guest": 4}}, "0": {"nearest_atoms_Å": {"B": [1.84, 1.84, 1.91, 1.91, 1.96, 2.01]}, "largest_move_of_a_host_atom_Å": 2.25, "the_cell's_moment_μB": 1, "moment_on_the_guest_μB": 0.04, "highest_filled_orbital": {"eV": 1.11, "percent_on_the_guest": 3}, "lowest_empty_orbital": {"eV": 3.09, "percent_on_the_guest": 4}}, "-1": {"nearest_atoms_Å": {"C": [1.76], "B": [1.83, 1.93, 1.95, 2.02, 2.14, 2.16]}, "largest_move_of_a_host_atom_Å": 1.85, "the_cell's_moment_μB": 0, "highest_filled_orbital": {"eV": 1.27, "percent_on_the_guest": 4}, "lowest_empty_orbital": {"eV": 3.87, "percent_on_the_guest": 5}}, "-3": {"nearest_atoms_Å": {"B": [1.8, 1.91, 1.94, 1.95, 2.08, 2.19]}, "largest_move_of_a_host_atom_Å": 1.51, "the_cell's_moment_μB": 0, "highest_filled_orbital": {"eV": 1.63, "percent_on_the_guest": 10}, "lowest_empty_orbital": {"eV": 4.11, "percent_on_the_guest": 4}}}}}, "structure": {"host": {"relaxed_in": "r²SCAN", "relaxed_by": "our DFT code", "cell": {"a": 8.752, "b": 5.594, "c": 5.045, "beta": 118.81}, "sites": [["B", "2a", 0, 0, 0], ["B", "2a", 0.1853, 0, 0.6569], ["B", "2a", 0.3835, 0, 0.6313], ["B", "2a", 0.694, 0, 0.8085], ["B", "4b", 0.0249, 0.1624, 0.324], ["B", "4b", 0.1327, 0.2567, 0.1186], ["B", "4b", 0.251, 0.2543, 0.5142], ["B", "4b", 0.3567, 0.1609, 0.3041], ["C", "2a", 0.1965, 0, 0.9944], ["C", "2a", 0.5729, 0, 0.9234], ["C", "2a", 0.8176, 0, 0.701]], "starting_structure": "a calculated one from the Alexandria database"}, "defect_in_r²SCAN": {"supercell_vectors_Å": [[-4.862, 0.0, 8.841], [-8.752, -5.594, 0.0], [8.752, -5.594, 0.0]], "the_16_nearest_atoms_from_the_guest_by_charge_Å": {"+3": [["C", -1.63, -0.02, -0.1], ["C", 1.34, -0.01, -1.03], ["B", 0.23, -0.17, 1.86], ["B", -1.44, 1.39, 0.76], ["B", -1.48, -1.43, 0.74], ["B", 2.32, -0.02, 0.23], ["B", 0.17, 1.96, 1.57], ["B", 0.14, -2.02, 1.58], ["B", 1.69, 0.9, 1.74], ["B", 1.2, 1.35, -1.91], ["B", 1.19, -1.38, -1.9], ["B", 1.74, -0.94, 1.76], ["B", -2.39, -0.02, -1.44], ["C", -0.47, 2.8, 0.19], ["C", -0.49, -2.81, 0.19], ["B", 0.27, 2.77, -1.29]], "+2": [["B", 0.7, 0.0, -1.69], ["B", -1.97, 0.0, 0.08], ["B", -1.09, -1.52, 0.65], ["B", -1.1, 1.52, 0.65], ["B", 0.51, 1.18, 1.55], ["B", 0.51, -1.19, 1.55], ["C", 1.04, 0.0, 2.49], ["B", 2.44, 0.0, -1.65], ["B", 0.28, 2.84, -0.82], ["B", 0.29, -2.84, -0.82], ["B", -1.08, -1.48, 2.38], ["B", -1.08, 1.48, 2.38], ["C", -1.05, 2.81, -0.28], ["C", -1.05, -2.81, -0.28], ["C", -2.75, 0.0, -1.28], ["B", 1.55, 1.44, -2.16]], "+1": [["B", 0.67, 0.0, -1.71], ["B", -1.1, -1.51, 0.63], ["B", -1.1, 1.51, 0.63], ["B", -1.99, 0.0, 0.07], ["B", 0.53, 1.22, 1.57], ["B", 0.52, -1.22, 1.57], ["C", 1.0, 0.0, 2.42], ["B", 2.42, 0.0, -1.68], ["B", 0.27, 2.83, -0.83], ["B", 0.27, -2.82, -0.83], ["B", -1.11, 1.48, 2.37], ["B", -1.11, -1.48, 2.37], ["C", -1.07, 2.81, -0.31], ["C", -1.07, -2.81, -0.31], ["B", 1.53, 1.44, -2.19], ["B", 1.53, -1.45, -2.19]], "0": [["B", 0.92, -0.11, -1.57], ["B", 0.38, -0.84, 1.59], ["B", -0.92, 1.51, 0.72], ["B", -1.9, -0.02, 0.19], ["B", 0.66, 0.92, 1.59], ["B", -1.1, -1.52, 0.72], ["C", 1.23, -1.83, 1.0], ["B", 0.73, -2.61, -0.22], ["C", -2.58, -0.05, -1.24], ["B", 0.51, 2.77, -0.7], ["C", -0.81, -2.8, -0.17], ["C", -0.83, 2.8, -0.19], ["B", -2.27, 0.88, 1.65], ["B", -0.76, 1.41, 2.47], ["B", -0.88, -1.45, 2.48], ["B", 0.08, -0.02, 3.01]], "-1": [["C", 0.32, -1.53, 0.8], ["B", 0.72, 0.07, -1.67], ["B", -1.93, 0.08, 0.08], ["B", 0.56, 1.12, 1.49], ["B", -1.05, 1.59, 0.65], ["B", -1.36, -1.56, 0.58], ["B", 0.97, -0.55, 1.85], ["B", 0.35, -2.51, -0.37], ["B", -0.76, -1.38, 2.25], ["B", 2.46, 0.06, -1.62], ["B", -0.95, 1.54, 2.37], ["B", 1.57, -1.4, -2.12], ["B", -0.1, 0.11, 2.99], ["B", 0.31, 2.88, -0.78], ["B", -2.46, -0.84, 1.56], ["C", -2.75, 0.08, -1.29]], "-3": [["B", 1.12, 1.4, -0.12], ["B", -0.8, -0.1, -1.74], ["B", -1.22, -0.77, 1.28], ["B", 1.1, -0.66, 1.47], ["B", -0.65, -1.93, -0.31], ["B", -1.95, 0.72, 0.64], ["B", -2.13, 0.8, -1.11], ["C", -0.1, -0.76, 2.43], ["C", -1.16, -1.61, -1.82], ["B", 2.59, 0.73, 0.65], ["B", 2.45, 0.72, -1.11], ["B", 0.91, -2.66, -0.17], ["B", -0.74, 1.54, -2.37], ["B", 1.65, 2.17, 1.31], ["C", 2.59, -0.65, 1.45], ["B", -2.02, -2.2, 0.69]]}}}, "notes": {"on all the methods": ["Charges from +5 to −5 were calculated, in a supercell of 120 atoms whose images lie 10.1 Å apart. There, at one mean-value k-point, away from Γ, VASP relaxed 238 defect structures with PBEsol, and then, with r²SCAN, the best at each charge that the defect held. A relaxation stops, often at its first step in the second functional, once it is predicted to gain under 4 meV more in the first or 8 meV in the second (16 after its first step), and that gain is counted. One that runs out of steps may have up to 50 meV left. The size correction (after Kumagai and Oba) uses a static permittivity of 7.3 to 8.2 by axis. Of the structures in PBEsol, 108 began from random places, at charges of +5, +4, +3, +2, +1, 0, −1, −2 and −3, and two of these came to no usable end. Where PBEsol left other forms near the best there, the lowest few were relaxed in r²SCAN too. Last, 15 in PBEsol began from the best structure of a nearby charge, which led to a lower state at a charge of +1. That stage, with its finds carried to nearby charges, lowered the first supercell's own state by 0.13 eV at +3, 0.30 eV at +1, 1.03 eV at 0, 0.63 eV at −1 and 0.19 eV at −2. Since the first supercell's size can decide between close structures, two more of them, at a charge of −3, were relaxed in r²SCAN in a larger one too. For the charge −3 such a structure lies 0.12 eV (3% of HSE06's gap) below the earlier choice there, and 0.03 eV below it in the first supercell. It takes that one's place in both cells. Unless it was supplied later, a structure that was replaced didn't go on to the hybrids, in which it could be the lower. After all that, four more structures were supplied, since other runs of ours suggested a lower state or a further stable charge. At 0 there was one that we had reached by relaxations, at this charge or others, from a starting structure with the guest in a host atom's place and that atom beside it. At +2, +1 and −1 there were three that we had reached by relaxations, at this charge or others, from a structure that our searches by DFT had found for another guest in this crystal. Each was relaxed in r²SCAN in the first supercell and, if it was sound there, in the larger one, which decides. That lowered r²SCAN's own state by 0.44 eV at +2, 0.69 eV at +1, 0.81 eV at 0 and 0.24 eV at −1. Each form that we had reached so was also tried in PBEsol at any nearby charge where it seemed promising, and only the best were supplied. Its best at −4 and −5 was so far from stable in PBEsol that it was taken no further.", "But for what was supplied, only its likeliest places and some random ones were calculated, so a lower one may have been missed.", "A guest that takes a host atom's site, and leaves that atom between the others, can count as this defect too, but the search often misses such forms. The values aren't compared with those of the two as separate defects, which may cost less.", "Only the nearest neighbours are listed, so longer bonds may be left out.", "Every value leaves out spin–orbit coupling, which in r²SCAN hardly changes the host's gap.", "The host was relaxed with its symmetry kept. On a coarser k-mesh that both codes took, VASP's gap with the supercell's PAW files differs from our DFT code's in HSE06 by −0.003 eV (−0.1%), and in DD-RSH-CAM by −0.001 eV (+0.0%).", "DD-RSH-CAM's share of exact exchange comes from the electronic permittivity in r²SCAN, and wasn't made self-consistent. Fitted to the screening in the random-phase approximation on r²SCAN's bands, its inverse range is 1.51 Å⁻¹.", "The search can still miss a lower structure. In 91 settled defects of a random sample, twelve further random starting structures at each charge that they held lowered the least energy at some Fermi level by over 0.1 eV in 11, in r²SCAN's first supercell. The median of those falls was 0.4 eV (17% of the gap), and the largest 1.9 eV. Counting unstable charges too, 27 of 424 states fell by over 0.1 eV. This record's values include no such further random structures.", "At a charge of +3, +1 and −2, the search's last stage replaced its earlier state, for a gain of under 0.5 eV. That earlier state could still be the lower in a larger supercell or a hybrid.", "To scale any error here, 0.1 eV is 2.6% of this crystal's gap in HSE06. The tests and other runs of ours that the methods' notes cite mostly used earlier builds of the programs."], "on r²SCAN": ["Aligned by the mean electrostatic potential, HSE06's valence-band top lies 0.43 eV below r²SCAN's, and its conduction-band bottom 0.13 eV above r²SCAN's, whose gap is 3.24 eV with the supercell's settings. Unless it is said below, a deep level stays put while those edges move, so its depth changes by that edge's shift.", "With r²SCAN, VASP also relaxed the states that are stable or nearly so in a larger supercell, of 315 atoms whose images lie 13.3 Å apart, and corrected them likewise. That changed their energies by +0.36 eV at +5, +0.30 eV at +4, +0.03 eV at +3, −0.11 eV at +2, −0.12 eV at +1, −0.31 eV at 0, −0.11 eV at −1, −0.13 eV at −2 and −0.10 eV at −3. The results include those changes, while the structures and the relaxation that follows a capture are the first cell's. Any other charge takes the change of the nearest one that was repeated, or of that one's earlier structure where the larger cell chose another. Counting from the valence-band top, and with the structures that the larger cell chose, the first cell alone gave (+3/+2) at 0.20 eV; (+2/+1) at 0.22 eV; (+1/0) at 1.41 eV; (0/−1) at 2.45 eV; (−1/−3) at 3.68 eV. A still larger cell might move (+3/+2), (+1/0), (0/−1) and the formation energy by up to as much again, either way.", "The level (−1/−3) takes more than one electron at once (negative U), and there the charge −2 lies 0.26 eV higher.", "At a charge of −3, it has 6 B at 1.80 to 2.17 Å, and one B atom has moved 1.5 Å away from it. At a charge of −1, it has 1 C at 1.76 Å and 4 B at 1.82 to 2.01 Å, and one C atom has moved 1.8 Å away from it. At a charge of 0, with one unpaired electron and 48% of the atoms' spin on one C, it has 6 B at 1.82 to 2.01 Å, and one C atom has moved 2.2 Å away from it. At a charge of +1, it has 6 B at 1.83 to 2.06 Å, and one C atom has moved 2.7 Å away from it. At a charge of +2, with one unpaired electron, it has 6 B at 1.83 to 2.02 Å, and one C atom has moved 2.7 Å away from it.", "At a charge of +5 it or the atoms near it can rearrange, but the best such structure that was found misses being stable by 0.52 eV where it comes nearest: it has 5 B at 1.81 to 1.98 Å and 1 C at 1.87 Å, and one B atom has moved 2.6 Å away from it.", "From its element at 0 K, whatever else that would form, it costs 1.33 eV less.", "At a charge of +1 the defect can capture an electron from the conduction-band bottom, which frees 2.57 eV. The atoms then rearrange, by 9.3 amu^½ Å in mass-weighted distance, and give 1.55 eV to phonons, so the emission peaks at 1.03 eV. Of that relaxation, 0.03 eV is the correction for the cell's size, mostly for the ions' polarisation beyond it. The motion and its forces are only those within the cell. An atom moves by 1.5 Å or more, even to the nearest copy of the final structure. Any error in HSE06's gap passes into these energies. So this capture's relaxation may include a step from one well to another, which one pair of parabolas doesn't describe, and no phonon energy, Huang–Rhys factor, barrier or width is given. In our tests of an earlier version of this method in GaN, emission peaks were 0.15 to 0.9 eV too low, or 4 to 26% of its gap.", "That near the valence-band top, and at so high a charge, (+3/+2) and (+2/+1) may not lie in the gap at all, given the error of the correction for the cell's size. That near the conduction-band bottom, and at so high a charge, (−1/−3) may not lie in the gap at all, given the error of the correction for the cell's size.", "At a charge of +4, where it isn't stable, the last carriers may be the band's own, which only so small a cell holds near the defect. The size correction reaches 6.3 eV in the first supercell, so the energy at a charge of +5, +4 and +3 is less sure. The level (+3/+2) lies inside r²SCAN's own valence band, and would leave the gap if it moved with that edge to HSE06's. The level (+2/+1) lies inside r²SCAN's own valence band, and would leave the gap if it moved with that edge to HSE06's. The level (−1/−3) lies inside r²SCAN's own conduction band, and would leave the gap if it moved with that edge to HSE06's. The charge +2 is stable by only 0.07 eV, which is within this method's error, so it may not be stable at all. Its structure at a charge of +3 isn't described here, and may differ by bonds that are broken or made. HSE06 often makes so wide a gap too narrow, by a few tenths of an eV or, in the widest, by over 2 eV, so levels may lie further from one edge or both than is given, and one just inside the true gap may be missed. The edges' error also passes into the formation energies of charged states, and of those with a shallow or localised carrier.", "The chemical potentials rest on energies at 0 K in r²SCAN, by our DFT code, of the elements, the host and any competing phases, each relaxed within its symmetry and searched for lower magnetic states in small cells. Those phases were picked from lists of known and predicted crystals by earlier calculations and learned potentials' estimates, so one may have been missed. Unmeasured cells that seem to be only the host with a little of the guest weren't counted.", "At a charge of +2, +1, 0 and −1 it has in effect taken one C's site in the first supercell, so the atom without a site is the host's."], "on HSE06": ["Our DFT code then relaxed the perfect cell and 13 of the defect's structures in HSE06, on the same lattice. The perfect cell's atoms hardly moved. The valence-band top and the gap of 3.81 eV are HSE06's by our DFT code for the crystal's own cell, whose atoms were relaxed likewise, but on a k-mesh and with its symmetry kept. That widened the gap by 0.01 eV.", "At each structure's end our DFT code searched for a lower electronic state, with the net spin free. The atoms were held in that search, so it can miss a state that is lower only once they have moved. For the states that count it found none more than 0.03 eV lower.", "Last, this hybrid relaxed the defect straight from each supplied structure. At +2, +1, 0 and −1 that gave the state that counts, whose gain on relaxing is from there.", "With r²SCAN, VASP also relaxed the states that are stable or nearly so in a larger supercell, of 315 atoms whose images lie 13.3 Å apart, and corrected them likewise. That changed their energies by +0.36 eV at +5, +0.30 eV at +4, +0.03 eV at +3, −0.11 eV at +2, −0.12 eV at +1, −0.31 eV at 0, −0.11 eV at −1, −0.13 eV at −2 and −0.10 eV at −3. HSE06 wasn't run in that cell, and its energies at those charges are given the same changes. A still larger cell might move a level by up to as much again, either way. Any other charge takes the change of the nearest one that was repeated, or of that one's earlier structure where the larger cell chose another.", "As the Fermi level rises through the gap, the defect's charge goes from +3 to +1, then 0, then −1, then −3. (+3/+1) lies 0.14 eV above the valence-band top and 3.66 eV below the conduction-band bottom. It takes more than one electron at once (negative U), and there the charge −2 lies 0.32 eV higher.", "Counting from the valence-band top, the study from r²SCAN's energies, in HSE06's gap of 3.80 eV on r²SCAN's structure, has (+3/+2) at 0.06 eV; (+2/+1) at 0.21 eV; (+1/0) at 1.23 eV; (0/−1) at 2.65 eV; (−1/−3) at 3.68 eV.", "At a charge of −3, it has 6 B at 1.81 to 2.19 Å, and one B atom has moved 1.5 Å away from it. At a charge of −1, it has 1 C at 1.76 Å and 5 B at 1.83 to 2.14 Å, and one C atom has moved 1.8 Å away from it. At a charge of 0, with one unpaired electron and 40% of the atoms' spin on one C, it has 6 B at 1.84 to 2.01 Å, and one C atom has moved 2.2 Å away from it. At a charge of +1, it has 6 B at 1.84 to 2.05 Å, and one C atom has moved 2.7 Å away from it. At a charge of +3, it has 2 C at 1.65 to 1.69 Å and 1 B at 1.92 Å, and one B atom has moved 2.5 Å off its site.", "At a charge of +5 it can rearrange, but the best such structure that was found misses being stable by 0.64 eV where it comes nearest: it has 5 B at 1.82 to 1.99 Å and 1 C at 1.88 Å, and one B atom has moved 2.6 Å away from it.", "The defect's own relaxation in HSE06 gained 0.02 eV at +5, 0.02 eV at +4, 0.01 eV at +3, 0.02 eV at +2, 0.02 eV at +1, 0.01 eV at 0, 0.02 eV at −1, 0.02 eV at −2 and 0.03 eV at −3.", "Its luminescence isn't settled, since in one parabola the forces would account for under half of the relaxation within the cell (as where a bond forms or breaks, or more rarely where one k-point sets the two states' unlike orientations apart in energy). The atoms then move, by 5.3 amu^½ Å in mass-weighted distance. Any error in HSE06's gap passes into these energies.", "That near the valence-band top, and at so high a charge, (+3/+1) may not lie in the gap at all, given the error of the correction for the cell's size. That near the conduction-band bottom, and at so high a charge, (−1/−3) may not lie in the gap at all, given the error of the correction for the cell's size.", "HSE06 often makes so wide a gap too narrow, by a few tenths of an eV or, in the widest, by over 2 eV, so levels may lie further from one edge or both than is given, and one just inside the true gap may be missed.", "At a charge of +1, 0 and −1 it has in effect taken one C's site in the first supercell, so the atom without a site is the host's."], "on DD-RSH-CAM": ["Our DFT code then relaxed the perfect cell and 13 of the defect's structures in DD-RSH-CAM, on the same lattice. The perfect cell's atoms hardly moved. The valence-band top and the gap of 4.02 eV are DD-RSH-CAM's by our DFT code for the crystal's own cell, whose atoms were relaxed likewise, but on a k-mesh and with its symmetry kept. That narrowed the gap by 0.01 eV. DD-RSH-CAM's share of exact exchange falls from 100% at short range to 15% at long range, which is the inverse of the crystal's electronic permittivity, and is half way between at 0.3 Å.", "At each structure's end our DFT code searched for a lower electronic state, with the net spin free. The atoms were held in that search, so it can miss a state that is lower only once they have moved. For the states that count it found none more than 0.03 eV lower.", "Last, this hybrid relaxed the defect straight from each supplied structure. At +2, +1, 0 and −1 that gave the state that counts, whose gain on relaxing is from there.", "With r²SCAN, VASP also relaxed the states that are stable or nearly so in a larger supercell, of 315 atoms whose images lie 13.3 Å apart, and corrected them likewise. That changed their energies by +0.36 eV at +5, +0.30 eV at +4, +0.03 eV at +3, −0.11 eV at +2, −0.12 eV at +1, −0.31 eV at 0, −0.11 eV at −1, −0.13 eV at −2 and −0.10 eV at −3. DD-RSH-CAM wasn't run in that cell, and its energies at those charges are given the same changes. A still larger cell might move a level by up to as much again, either way. Any other charge takes the change of the nearest one that was repeated, or of that one's earlier structure where the larger cell chose another.", "As the Fermi level rises through the gap, the defect's charge goes from +3 to +1, then 0, then −1, then −3. (+3/+1) lies 0.25 eV above the valence-band top and 3.77 eV below the conduction-band bottom. It takes more than one electron at once (negative U), and there the charge −2 lies 0.34 eV higher.", "Counting from the valence-band top, the study from r²SCAN's energies, in HSE06's gap of 3.8 eV, has (+3/+2) at 0.06 eV; (+2/+1) at 0.21 eV; (+1/0) at 1.23 eV; (0/−1) at 2.65 eV; (−1/−3) at 3.68 eV. That puts (+3/+2) 3.73 eV, (+2/+1) 3.59 eV, (+1/0) 2.57 eV, (0/−1) 1.15 eV and (−1/−3) 0.11 eV below HSE06's conduction-band bottom.", "At a charge of −3, it has 6 B at 1.80 to 2.19 Å, and one B atom has moved 1.5 Å away from it. At a charge of −1, it has 1 C at 1.76 Å and 5 B at 1.83 to 2.14 Å, and one C atom has moved 1.8 Å away from it. At a charge of 0, with one unpaired electron and 39% of the atoms' spin on one C, it has 6 B at 1.84 to 2.01 Å, and one C atom has moved 2.3 Å away from it. At a charge of +1, it has 6 B at 1.84 to 2.06 Å, and one C atom has moved 2.7 Å away from it. At a charge of +3, it has 2 C at 1.65 to 1.69 Å and 1 B at 1.91 Å, and one B atom has moved 2.5 Å off its site.", "At a charge of +5 it can rearrange, but the best such structure that was found misses being stable by 0.42 eV where it comes nearest: it has 5 B at 1.82 to 1.99 Å and 1 C at 1.88 Å, and one B atom has moved 2.6 Å away from it.", "The defect's own relaxation in DD-RSH-CAM gained 0.02 eV at +5, 0.02 eV at +4, 0.01 eV at +3, 0.02 eV at +2, 0.02 eV at +1, 0.01 eV at 0, 0.02 eV at −1, 0.02 eV at −2 and 0.02 eV at −3.", "Its luminescence isn't settled, since in one parabola the forces would account for under half of the relaxation within the cell (as where a bond forms or breaks, or more rarely where one k-point sets the two states' unlike orientations apart in energy). The atoms then move, by 5.3 amu^½ Å in mass-weighted distance. Any error in DD-RSH-CAM's gap passes into these energies.", "That near the valence-band top, and at so high a charge, (+3/+1) may not lie in the gap at all, given the error of the correction for the cell's size.", "At a charge of +1, 0 and −1 it has in effect taken one C's site in the first supercell, so the atom without a site is the host's."]}, "run_times": ["HSE06 single point, with a search for lower states, in our DFT code (120 atoms): 161 s on 8 vCPUs (AMD EPYC).", "HSE06 relaxation, with a search for lower states, in our DFT code, 10 runs (120 to 121 atoms): 82 to 778 s each on 8 vCPUs (AMD EPYC, Intel Xeon).", "HSE06 band edges of the host in our DFT code (15 atoms): 17 s on 16 vCPUs (AMD EPYC).", "HSE06 relaxation of the host's own cell in our DFT code (15 atoms): 28 s on 8 vCPUs (AMD EPYC).", "HSE06 band edges of the host in our DFT code (15 atoms): 174 s on 8 vCPUs (Intel Xeon).", "DD-RSH-CAM single point, with a search for lower states, in our DFT code (120 atoms): 174 s on 8 vCPUs (AMD EPYC).", "DD-RSH-CAM relaxation, with a search for lower states, in our DFT code, 10 runs (120 to 121 atoms): 95 to 1,179 s each on 8 vCPUs (AMD EPYC, Intel Xeon).", "DD-RSH-CAM band edges of the host in our DFT code (15 atoms): 22 s on 16 vCPUs (AMD EPYC).", "DD-RSH-CAM relaxation of the host's own cell in our DFT code (15 atoms): 44 s on 8 vCPUs (AMD EPYC).", "DD-RSH-CAM band edges of the host in our DFT code (15 atoms): 63 s on 8 vCPUs (AMD EPYC).", "HSE06 relaxation, with a search for lower states, in our DFT code, 5 runs (121 atoms): 13 to 16 s each on one H100.", "HSE06 single point, with a search for lower states, in our DFT code (121 atoms): 13 s on one H100.", "DD-RSH-CAM relaxation, with a search for lower states, in our DFT code, 5 runs (121 atoms): 18 to 29 s each on one H100.", "DD-RSH-CAM single point, with a search for lower states, in our DFT code (121 atoms): 16 s on one H100.", "HSE06 single point of a reference in our DFT code (4 atoms): 16 s on 8 vCPUs (AMD EPYC).", "r²SCAN single point, with a search for lower states, in our DFT code, 7 runs (120 to 121 atoms): 42 to 100 s each on 8 vCPUs (AMD EPYC, AMD EPYC 9755, Intel Xeon).", "r²SCAN single point of a reference in our DFT code (4 atoms): 3 s on 8 vCPUs (AMD EPYC).", "G₀W₀ of the host in our DFT code (15 atoms): 17 s on 16 vCPUs (AMD EPYC).", "G₀W₀ of a doped supercell in our DFT code, 4 runs (121 atoms): 65 to 118 s each on 16 vCPUs (AMD EPYC, AMD EPYC 9755, Intel Xeon)."]}